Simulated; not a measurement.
{"formula": "V5Te8", "space_group": "C2/m", "property": "band gap", "method": {"name": "HSE06, without phonons or spin–orbit coupling", "program": "dft", "known_error": "In our tests HSE06 left no gap in two magnets that are measured to have one of about 1 eV or more."}, "notes": ["The calculation keeps the crystal's symmetry, so it could miss a gap that needs orbitals or charges to order, or atoms to pair.", "The remaining notes are on the crystal's structure and ground state.", "r²SCAN+rVV10 can give a metal moments that are too large, or that the real one lacks, and can choose the wrong order.", "r²SCAN's large moments on V made several metals' volumes over 5% too large in our tests."], "caution": "The crystal's structure or ground state is in some doubt; see the notes after the results.", "structure": {"cell": {"a": 12.463, "b": 7.867, "c": 8.974, "beta": 132.85}, "sites": [["V", "2a", 0, 0, 0], ["V", "4h", 0, 0.2853, 0.5], ["V", "4i", 0.2846, 0, 0.0478], ["Te", "4i", 0.0138, 0, 0.3199], ["Te", "4i", 0.4281, 0, 0.6533], ["Te", "8j", 0.2074, 0.2518, 0.1662]], "relaxed_in": "r²SCAN+rVV10", "starting_structure": "a calculated one from the Materials Project"}, "values": {"band_gap_eV": 0.0}, "ground_state": {"method": "r²SCAN+rVV10", "program": "dft", "energy_above_hull_meV_per_atom": 17, "band_gap_eV": 0.0, "band_gap_with_spin_orbit_eV": 0.0, "magnetic_order": "ferromagnetic"}, "notes_on_the_results": {"notes": ["Neither spin has a gap at the Fermi level in HSE06.", "The remaining notes are on the crystal's structure and ground state.", "Learned potentials relaxed some other structures of this formula and put them higher, and DFT didn't calculate them, so one may still be lower."]}, "run_times": {"this_property": ["HSE06 single point with band energies, 2 runs (13 atoms, 45 k-points, bands at 10 k-points, spin-polarised): 10 to 11 min each on 16 vCPUs (AMD EPYC).", "PBEsol+U single point, 7 runs (13 atoms, 2×2×2 k-mesh, spin-polarised): 7 to 16 s each on 4 vCPUs (AMD EPYC), summing to 82 s.", "PBEsol+U search for the lowest filling of the orbitals (13 atoms, 2×2×2 k-mesh, spin-polarised, light settings): 55 s on 4 vCPUs (AMD EPYC).", "Together these used 5.8 vCPU-hours."]}}